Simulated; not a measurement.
{"film": "RuAl", "face": "RuAl(100)", "precursor": "Ru(chd)(CO)3", "co_reactants": ["AlH3(N(CH3)3)"], "abbreviations": {"chd": "1,3-cyclohexadiene, C6H8", "C6H6": "benzene, C6H6"}, "about": "A calculated cycle of thermal atomic layer deposition (ALD), in growth on one face of the film itself, so it says nothing of nucleation on another material. Its values are calculated, and use a measurement only where they say so. The precursor and the process may never have been tried, and volatility wasn't calculated. * marks an adsorbed species, (g) a gas and (s) a solid. Formulas show which atoms are joined, and no multiple bonds.", "caveat": "In rev-vdW-DF2's tests of this slab with Cl, CO and an adatom, a finer k-mesh than the energies' moved an energy of adsorption by up to 0.02 eV (0.9%), a wider cell (where the site was the same) by 0.02 eV (0.9%), and more held layers by 0.02 eV (1.2%), where the percentages are of those energies' mean size.", "series": ["Thermal ALD on RuAl(100) with AlH3(N(CH3)3), in which the metal's precursor changes", "Thermal ALD on RuAl(100) from Ru(chd)(CO)3, in which the co-reactant changes", "Thermal ALD from Ru(chd)(CO)3 and AlH3(N(CH3)3), in which the film or its face changes"], "conditions": "Ru(chd)(CO)3 at 10 Pa for 2 s, then AlH3(N(CH3)3) at 100 Pa for 10 s, each followed by 5 s in vacuum.", "method": {"slab": "The slab was cut from the crystal at rev-vdW-DF2's lattice (a = 2.993 Å), and is 8.8 Å thick, with its lowest 57% of atoms held and Al outermost. In rev-vdW-DF2 it had the lowest surface energy of 8 endings of 5 low-index faces that aren't polar, each in its smallest cell, at chemical potentials midway between those of the film's equilibria with its two neighbouring solids.", "dft": "Plane-wave PAW DFT in our DFT code. Each adsorbed fragment and each step was calculated alone on a slab about 11 to 14 Å wide. Learned potentials proposed poses and paths, and rev-vdW-DF2 gave the structures and the adsorbates' harmonic vibrations. r²SCAN+rVV10, optB88-vdW and RPBE are single points on those. optB88-vdW is close kin to rev-vdW-DF2, so their agreement shows little. RPBE has no dispersion, and can leave a molecule unbound on those structures, which acts as a false barrier to its landing, so its kinetics means little for bulky precursors.", "network": "The steps were listed by rule: the loss of each ligand, the scissions of small fragments, chosen transfers of H and of ligands, and the ways to volatile products. A step outside that list may be faster. A metal complex or silane that any of our cycles doses is taken only in the pose in which it lands, even where a step makes it on the face. Some have a form that is lower by 0.2 to about 2 eV, so such a step can be far too slow. A larger ligand breaks down only by the one or two routes that a rough search with the learned potential PET-MAD found easiest, and takes H in one order. That choice matters: for one Ru precursor, adding other cycles' carbon fragments cut the growth 7 to 600 times, and the precursor's own deposition thousands of times. The co-reactant by itself runs on all this cycle's steps, which depend on the precursor's ligands, so its own deposit, and whether growth counts as self-limited, can differ greatly between cycles on one face.", "rates": "Harmonic transition-state theory, on the adsorbates' own modes less a saddle's lowest, with those under 50 cm⁻¹ raised to that, and ideal gases with their full entropy. There's no tunnelling, and equivalent paths count once. Diffusion and a molecule's landing in its adsorbed state are assumed to have no barrier. An atom joins or leaves a solid, with no barrier, as a bare adatom. On a flat face a lone one usually lies well above the solid, so the last ligand may leave more easily at a real step or island. A metal atom can also do so with one of the face's O, as at a kink, and in a further run with one halogen. Either can give etching, which may or may not be real. Where DFT's layers of a compound film's own elements, or of Al or Zn, gather into islands, atoms also pass straight between those and the solids, which can speed etching as well as growth, though a step's values are a lone adatom's. Other atoms first have to leave theirs.", "simulation": "Our own mean-field rate equations, with 15 sites a nm² and nothing fitted to measurements, ran from the clean face for up to 100 cycles. Residues can go on building up for thousands, so even a growth that isn't marked as still changing may later fall, or stop. By-products never return, one with a metal, Si or B but no C or H leaves no faster than its vapour pressure in that functional allows (where it isn't also a reactant, and the calculated solids and 100 Pa of O2 can make it up; RPBE's is often many powers of ten above the others', and can give false etching), and the face keeps its structure. In a cycle, residues stay on top and block the face, and a solid that their chemical potentials favour is only noted. The precursor was also run by itself, on the steps that all its cycles on this face share, and once more with its metal's carbides, nitrides, oxides and phosphides free to grow and one atomic layer of the film within reach. Any carbon of its own can also become graphite, with no barrier, in a third such run, and in no other. In those three its own O, and its N except on a nitride, are crowded as its other fragments are. No other solid has a surface of its own, so the model can miss the growth of an oxide that ends a real window. The cycles ended sooner only where they repeated exactly, or were very slow to integrate. Any others are marked as still changing if their deposit varied by over 5% plus 0.005 atoms a nm² in the last 30, unless they swing. A swing's mean can depend on the time steps. The metal and each calculated compound of the film's two elements can grow, with no barrier to nucleation or to mixing, though a bare metal atom reaches a compound only through its pure solid, and one atomic layer of the earlier film can react in each cycle, or in the whole of a reactant's run by itself. Many windows rest on that depth. Bare foreign adatoms that are under 1e-20 a site name no solid, unless the face also holds islands of them, or bare carbon chains.", "crowding": "A fragment's binding weakens as in DFT's layers of it, or of one with the same two or more atoms other than H, and steeply beyond the densest, which a small cell can make too sharp for a large ligand. Any other, and NH3, is raised by the layer's spreading pressure times its van der Waals footprint, and if it's volatile by at most its binding. Any attraction in DFT's layers is left out, unless single atoms gather into islands. A gas with a calculated vapour pressure counts as volatile above 1e-4 Pa, a sharp switch that can itself start or stop the growth. Only this cycle's own layers lend their curves, so another cycle on this face may crowd the same fragment differently. A molecule that may lie on top of the layer takes almost no room, so one that evaporates slowly can pile up past a layer. A metal complex's saddle is raised as its reactants are, and any other by the mean of its two sides. There are no hydrogen bonds between unlike species, so NH3 and H2O are hindered too much. In 5678 of our rev-vdW-DF2 calculations of a fragment or a saddle in a layer of another, made after this rule was chosen, the mean rise was 0.52 eV, and 0.80 eV by this rule, whose mean error was 0.50 eV (77% of the rises' mean size). 40% of those layers were of O, CO, Cl or F, and 75% on pure metals. A full layer can jam, since a step's products need their whole size in it, which can give a false lack of growth. Growth can be very sensitive to those sizes: making one residue 7% smaller cut one cycle's a hundredfold, and giving fragments that differ only in H their own sizes, in place of one, moved some onsets by over 200 K, in several functionals alike. The model also assumes that H crowds only H, that bare metal atoms crowd only each other, that a co-reactant's own O, N, halogen, Si, B, Al or Zn species crowd only each other (but for O beside a halide or oxide precursor), and that all the rest crowd each other. In DFT's layers those groups do crowd each other. The assumption stands in for a real layer's defects and for reactions on top of it, so the groups' amounts can add up to more than a real face holds. One further run has a single group. Where a layer was calculated in two cells, and its lone fragment binds more strongly in the wider one than in the narrower, that gain is left out, as is any smaller repulsion. Once off its Al, the alane's amine is crowded with the precursor's residues, on its own layer's curve, but is raised by at most its binding."}, "checks_against_measurements": ["This model missed our pass mark against published processes (70% of each outcome right, and temperatures within 50 K, better than guessing their median and 75% in order). So did an earlier version, whose cases guided its changes. It ran at its own doses, on flat faces, and is fitted to no case, but wasn't built blind to any. Growth counted, self-limited or not, at any temperature that the paper tried, unless one foreign solid stayed favoured. The figures are rev-vdW-DF2's. Its new cases are too few for a pass. Of 6 processes that grew the metal, it grew it in 3, but all of those are just old cases with one more dose. In 6 that grew an oxide or a nitride, it grew no metal, but nothing else either. For 7 precursors, its temperatures of decomposition were a mean 219 K from the published ones (42% of the absolute temperature; +162 K with its sign), or 120 K (23%; +40 K) if their carbon can become graphite, against 85 K for guessing their median. Many of the published ones are only upper bounds, and one is disputed. On the old cases, which are no test of the changes, it grew the metal in 19 of the 24 that did (RPBE in 4, and rev-vdW-DF2 in 2 if every adsorbate crowds every other), and wrongly in 3 of the 11 that didn't. It was off by 78 K (16%; +58 K) in 18 lowest reported temperatures of growth, against 47 K for guessing, and by 267 K (50%; +255 K) in 8 of decomposition, or 126 K (24%; +37 K) with graphite, against 86 K. Temperatures outside 50 to 650 °C count as those ends, and without graphite 9 of the 15 precursors didn't decompose below 650 °C. Most of the processes that grew the metal burn the ligands of Ru, Rh or Ir, and none confirms the model's growth from a chloride, or of a silicide or an aluminide.", "Against the tabulated enthalpies of 26 whole reactions of 12 precursors (halides, carbonyls and RuO₄), for each molecule of precursor, the mean absolute error was 1.57 eV (47% of the mean size) in rev-vdW-DF2, 1.59 (47%) in r²SCAN+rVV10, 1.94 (57%) in optB88-vdW and 1.76 (52%) in RPBE. Every one was too far uphill in every method, so the methods' spread doesn't show this error. VASP repeated three of them in all but RPBE, and was a further 0.05 to 0.36 eV uphill (2% to 13% of the error). In rev-vdW-DF2, 93 differences between them of over 0.3 eV (5.1 on average) were 15% off, and 95% had the right sign. So rev-vdW-DF2 missed our pass mark (0.5 eV and 15%). For 3 that burn two precursors' ligands, the mean absolute error was 5.53 eV (8.9% of the mean size) in rev-vdW-DF2, 4.46 (7.1%) in r²SCAN+rVV10, 5.67 (9.1%) in optB88-vdW and 4.88 (7.8%) in RPBE. So rev-vdW-DF2 missed our pass mark (the same).", "Against 15 barriers of small molecules on Ru, Rh, Ir and NiAl, derived from measurements (three are those of functionals that match molecular beams, one of them RPBE), the mean absolute error was 0.41 eV (46% of the mean size) in rev-vdW-DF2, 0.50 (55%) in r²SCAN+rVV10, 0.35 (39%) in optB88-vdW and 0.16 (18%) in RPBE. On average rev-vdW-DF2 put the 7 from the gas 0.56 eV (77%) too low, the 5 splittings on the surface 0.29 eV (31%) too low and the 3 recombinations 0.28 eV (22%) too high. In rev-vdW-DF2, 29 differences between them of over 0.2 eV (0.87 on average) were 58% off, and 86% had the right sign. So rev-vdW-DF2 missed our pass mark (0.2 eV and 25%, with differences under 50% off and 85% right in sign). RPBE met it. Trends between faces are barely tested. No measured case had a halogen, a precursor or a large ligand, or was on Mo or a silicide.", "Against 9 binding energies of H, O and small molecules on Ru, Rh and Ir, derived from measurements, the mean absolute error was 0.33 eV (29% of the mean size) in rev-vdW-DF2, 0.49 (43%) in r²SCAN+rVV10, 0.33 (29%) in optB88-vdW and 0.29 (25%) in RPBE. In rev-vdW-DF2, all of them were too strong. RPBE's error is mostly that of NH₃ and two alkanes, which it binds too weakly or not at all. In rev-vdW-DF2, 7 differences between them of over 0.2 eV (0.61 on average) were 25% off, and 100% had the right sign. So rev-vdW-DF2 missed our pass mark (0.2 eV and 25%, with differences under 50% off and 85% right in sign). Trends between faces are barely tested. No measured case had a halogen, a precursor or a large ligand, or was on Mo or a compound."], "this_network": {"fragments": 100, "steps": {"with a saddle": 139, "with no saddle on their lowest proposed path": 3, "with an estimated top": 5}, "layers": 20}, "how_steps_are_given": "Each functional's list is the reaction energy and the barrier (electronic, in eV), and log10 of the rate constant per second at 200, 300 and 400 °C. All are for the bare face, and count from reactants that lie apart, so crowding changes them. A rate is the constant times each reactant's coverage, and a landing's is for one site at its dose's pressure. The bonds and the prefactor are rev-vdW-DF2's, and the prefactor goes with the electronic barrier at 300 °C. The lists of fastest steps rank only scissions, chosen transfers and desorption, and not additions or most other reverse steps, which may be faster.", "cycle": {"simulation": "rev-vdW-DF2's at 400 °C", "outcome": "unlimited growth, off the film's composition, with solid Al2O3 favoured; the co-reactant by itself, from the clean face, goes on depositing its own metal", "its last cycle's balance for each Ru atom, to two figures, without traces but with side reactions, which an endless supply of gas can make huge": "Ru(chd)(CO)3(g) + 2.5e+06 AlH3(N(CH3)3)(g) → 0.1 Ru4Al13(s) + 0.57 RuAl6(s) + 720000 Al(s) + 1.8e+06 AlH3(g) + 0.29 chd(g) + 0.71 C6H6(g) + 2.5e+06 N(CH3)3(g) + 2.3 CO(g) + 1.1e+06 H2(g) + 0.63 CH4(g) + 0.64 H2O(g)", "route": "One closed route along that cycle's net flows, for one unit of RuAl6. Others run beside it, so its net reaction needn't be the balance.", "net": {"reaction": "Ru(chd)(CO)3(g) + 6 AlH3(N(CH3)3)(g) → RuAl6(s) + C6H6(g) + 6 N(CH3)3(g) + 3 CO(g) + 10 H2(g)", "electronic energy, and free energy at 200, 300 and 400 °C with each gas at 1 bar, in eV": {"rev-vdW-DF2": [0.5, -7.94, -9.54, -11.14], "r²SCAN+rVV10": [0.71, -7.73, -9.33, -10.93], "optB88-vdW": [1.5, -6.95, -8.54, -10.15], "RPBE": [-1.29, -9.73, -11.33, -12.94]}, "agreement": "The functionals agree on the sign at 300 °C, where they differ by up to 2.79 eV, or 29% of its mean size.", "by_other_methods": {"about": "Enthalpy at 298 K, partly from measurement. The gases and the solid's free atoms are in each method, in Gaussians, with rev-vdW-DF2's vibrations. The atoms condense by their elements' measured enthalpies of sublimation (CRC Handbook, 2000), and a compound forms from its elements in rev-vdW-DF2. It has no spin–orbit coupling, whose lowering of a heavy atom would put deposition further downhill. No rate or simulation uses it. Against the tabulated enthalpies of 12 reductions of gaseous halides and oxides by H₂, the mean absolute error was 0.46 eV (20% of the mean size) in ωB97M-V, 0.55 (23%) in ωB97M(2) and 0.35 (15%) in CCSD(T). So ωB97M-V missed our pass mark (0.5 eV and 15%). On the 26 reactions by which the slabs' methods were checked, the mean absolute error was 0.72 eV (21% of the mean size) in ωB97M-V, 0.85 (25%) in ωB97M(2) and 0.32 (9.4%) in CCSD(T). On the 3 that burn ligands, the mean absolute error was 1.68 eV (2.7% of the mean size) in ωB97M-V, 1.68 (2.7%) in ωB97M(2) and 0.32 (2.1%) in CCSD(T) (on the 1 that gave a value). No scored case had Rh or Ir.", "enthalpy_at_25_°C_eV": {"CCSD(T)": 0.06, "ωB97M-V": -0.1, "ωB97M(2)": 0.84}}}, "doses": [{"dose": "Ru(chd)(CO)3", "sum": "Ru(chd)(CO)3(g) → Ru(CO)2* + C6H6(g) + CO(g) + H2(g)", "steps": [{"step": "Ru(chd)(CO)3(g) → Ru(chd)(CO)3*", "rev-vdW-DF2": [-1.51, 0.0, 3.7, 3.7, 3.6], "r²SCAN+rVV10": [-1.51, 0.0, 3.7, 3.7, 3.6], "optB88-vdW": [-1.68, 0.0, 3.7, 3.7, 3.6], "RPBE": [0.05, 0.05, -3.4, -3.2, -3.1]}, {"step": "Ru(chd)(CO)3* → Ru(cyclo[CH2CHCHCHCHCH])(CO)3* + H*", "rev-vdW-DF2": [-0.2, 0.97, 5.1, 6.7, 7.8], "r²SCAN+rVV10": [0.09, 1.05, 4.3, 6.0, 7.2], "optB88-vdW": [-0.24, 0.98, 5.0, 6.6, 7.7], "RPBE": [-0.09, 0.93, 5.5, 7.0, 8.1], "bonds_at_the_saddle": "C–H 1.65 Å", "log10_prefactor": 15.2}, {"step": "Ru(cyclo[CH2CHCHCHCHCH])(CO)3* → Ru(CO)3* + cyclo[CH2CHCHCHCHCH]*", "rev-vdW-DF2": [-1.98, 0.07, 12.1, 12.3, 12.4], "r²SCAN+rVV10": [-1.94, 0.07, 12.1, 12.3, 12.4], "optB88-vdW": [-1.98, 0.06, 12.2, 12.3, 12.4], "RPBE": [-2.31, 0.02, 12.6, 12.7, 12.7], "bonds_at_the_saddle": "Ru–C 2.73 Å", "log10_prefactor": 12.9}, {"step": "cyclo[CH2CHCHCHCHCH]* → C6H6* + H*", "rev-vdW-DF2": [-0.07, 0.96, 4.8, 6.6, 7.8], "r²SCAN+rVV10": [-0.02, 0.88, 5.7, 7.2, 8.3], "optB88-vdW": [-0.11, 0.94, 5.0, 6.7, 7.8], "RPBE": [-0.12, 0.84, 6.1, 7.6, 8.6], "bonds_at_the_saddle": "C–H 1.70 Å", "log10_prefactor": 15.0}, {"step": "C6H6* → C6H6(g)", "rev-vdW-DF2": [1.11, 1.11, 5.1, 7.1, 8.5], "r²SCAN+rVV10": [1.0, 1.0, 6.4, 8.2, 9.4], "optB88-vdW": [1.15, 1.15, 4.8, 6.8, 8.3], "RPBE": [0.08, 0.08, 13.0, 13.1, 13.1], "log10_prefactor": 16.9}, {"step": "Ru(CO)3* → Ru(CO)2* + CO*", "rev-vdW-DF2": [0.96, 1.55, -3.7, -0.9, 1.1], "r²SCAN+rVV10": [1.18, 1.76, -6.0, -2.8, -0.6], "optB88-vdW": [0.87, 1.52, -3.4, -0.7, 1.2], "RPBE": [0.83, 1.77, -6.1, -2.9, -0.6], "bonds_at_the_saddle": "Ru–C 3.48 Å", "log10_prefactor": 12.7}, {"step": "CO* → CO(g)", "rev-vdW-DF2": [0.86, 0.86, 6.8, 8.2, 9.2], "r²SCAN+rVV10": [0.86, 0.86, 6.7, 8.2, 9.1], "optB88-vdW": [0.88, 0.88, 6.6, 8.0, 9.0], "RPBE": [0.59, 0.59, 9.6, 10.5, 11.1], "log10_prefactor": 15.7}, {"step": "2 H* → H2*", "rev-vdW-DF2": [0.34, 1.19, 0.7, 2.8, 4.3], "r²SCAN+rVV10": [0.15, 1.0, 2.8, 4.5, 5.8], "optB88-vdW": [0.44, 1.35, -1.0, 1.4, 3.2], "RPBE": [0.33, 1.31, -0.6, 1.8, 3.5], "bonds_at_the_saddle": "H–H 1.11 Å", "log10_prefactor": 13.3}, {"step": "H2* → H2(g)", "rev-vdW-DF2": [0.05, 0.05, 11.7, 11.7, 11.6], "r²SCAN+rVV10": [0.04, 0.04, 11.8, 11.7, 11.6], "optB88-vdW": [0.06, 0.06, 11.6, 11.6, 11.5], "RPBE": [-0.01, 0.0, 12.3, 12.1, 12.0], "log10_prefactor": 12.1}]}, {"dose": "AlH3(N(CH3)3)", "sum": "6 AlH3(N(CH3)3)(g) + Ru(CO)2* → RuAl6(s) + 6 N(CH3)3(g) + 2 CO(g) + 9 H2(g)", "steps": [{"step": "AlH3(N(CH3)3)(g) → AlH3(N(CH3)3)*", "times": "6", "rev-vdW-DF2": [-2.11, 0.0, 4.9, 4.9, 4.9], "r²SCAN+rVV10": [-2.33, 0.0, 4.9, 4.9, 4.9], "optB88-vdW": [-2.07, 0.0, 4.9, 4.9, 4.9], "RPBE": [-1.28, 0.0, 4.9, 4.9, 4.9]}, {"step": "AlH3(N(CH3)3)* → AlH3* + N(CH3)3*", "times": "6", "rev-vdW-DF2": [0.11, 0.75, 6.8, 8.1, 9.0], "r²SCAN+rVV10": [0.17, 0.89, 5.4, 6.9, 8.0], "optB88-vdW": [0.09, 0.74, 6.9, 8.2, 9.0], "RPBE": [0.17, 0.61, 8.3, 9.3, 10.0], "bonds_at_the_saddle": "Al–N 4.18 Å", "log10_prefactor": 14.7}, {"step": "N(CH3)3* → N(CH3)3(g)", "times": "6", "rev-vdW-DF2": [0.99, 0.99, 7.2, 8.8, 9.9], "r²SCAN+rVV10": [1.07, 1.07, 6.4, 8.1, 9.3], "optB88-vdW": [1.05, 1.05, 6.6, 8.3, 9.5], "RPBE": [0.17, 0.17, 13.0, 13.1, 13.1], "log10_prefactor": 17.5}, {"step": "Ru(CO)2* → Ru(CO)* + CO*", "rev-vdW-DF2": [1.45, 2.0, -8.7, -5.1, -2.5], "r²SCAN+rVV10": [1.65, 2.22, -11.1, -7.0, -4.2], "optB88-vdW": [1.36, 1.98, -8.6, -5.0, -2.4], "RPBE": [1.35, 2.21, -11.0, -7.0, -4.1], "bonds_at_the_saddle": "Ru–C 3.40 Å", "log10_prefactor": 12.5}, {"step": "AlH3* → AlH2* + H*", "times": "6", "rev-vdW-DF2": [0.36, 0.83, 4.9, 6.3, 7.3], "r²SCAN+rVV10": [0.65, 1.09, 2.2, 4.1, 5.5], "optB88-vdW": [0.33, 0.84, 4.8, 6.3, 7.3], "RPBE": [0.28, 0.8, 5.2, 6.6, 7.6], "bonds_at_the_saddle": "Al–H 3.27 Å", "log10_prefactor": 13.6}, {"step": "AlH2* → AlH* + H*", "times": "6", "rev-vdW-DF2": [0.51, 0.82, 4.4, 5.9, 7.0], "r²SCAN+rVV10": [0.71, 1.06, 1.9, 3.8, 5.2], "optB88-vdW": [0.47, 0.75, 5.2, 6.6, 7.5], "RPBE": [0.43, 0.86, 4.0, 5.6, 6.7], "bonds_at_the_saddle": "Al–H 3.61 Å", "log10_prefactor": 13.1}, {"step": "Ru(CO)* → Ru* + CO*", "rev-vdW-DF2": [1.42, 1.91, -8.1, -4.6, -2.2], "r²SCAN+rVV10": [1.49, 1.99, -9.0, -5.4, -2.8], "optB88-vdW": [1.35, 1.91, -8.1, -4.6, -2.2], "RPBE": [1.37, 2.17, -10.9, -7.0, -4.2], "bonds_at_the_saddle": "Ru–C 3.42 Å", "log10_prefactor": 12.2}, {"step": "AlH* → Al* + H*", "times": "6", "rev-vdW-DF2": [0.35, 0.68, 5.4, 6.7, 7.6], "r²SCAN+rVV10": [0.51, 0.93, 2.8, 4.5, 5.8], "optB88-vdW": [0.31, 0.61, 6.2, 7.3, 8.1], "RPBE": [0.26, 0.7, 5.2, 6.6, 7.5], "bonds_at_the_saddle": "Al–H 3.46 Å", "log10_prefactor": 12.7}, {"step": "CO* → CO(g)", "times": "2", "values": "as above"}, {"step": "2 H* → H2*", "times": "9", "values": "as above"}, {"step": "H2* → H2(g)", "times": "9", "values": "as above"}, {"step": "Ru* → Ru(s)", "reaction_energy_eV": {"rev-vdW-DF2": -1.54, "r²SCAN+rVV10": -1.83, "optB88-vdW": -1.37, "RPBE": -1.11}}, {"step": "1/6 Ru(s) + Al* → 1/6 RuAl6(s)", "times": "6", "reaction_energy_eV": {"rev-vdW-DF2": -1.14, "r²SCAN+rVV10": -1.45, "optB88-vdW": -1.07, "RPBE": -1.1}}]}]}, "competing_reactions": {"fastest_steps_of_each_reactant_and_ligand": {"Ru(chd)(CO)3*": [{"step": "Ru(chd)(CO)3* → Ru(chd)(CO)2* + CO*", "note": "Its top is the highest of several saddles.", "rev-vdW-DF2": [-1.05, 0.59, 5.8, 6.8, 7.6], "r²SCAN+rVV10": [-1.01, 0.61, 5.6, 6.6, 7.4], "optB88-vdW": [-0.98, 0.63, 5.4, 6.5, 7.3], "RPBE": [-1.18, 0.87, 2.8, 4.4, 5.5], "bonds_at_the_saddle": "Ru–C 2.83 Å", "log10_prefactor": 12.0}, {"step": "Ru(chd)(CO)3* → Ru(cyclo[CH2CHCHCHCHCH])(CO)3* + H*", "values": "as above"}, {"step": "Ru(chd)(CO)3* → Ru(chd)(CO)3(g)", "rev-vdW-DF2": [1.51, 1.51, 3.4, 6.2, 8.1], "r²SCAN+rVV10": [1.51, 1.51, 3.4, 6.2, 8.1], "optB88-vdW": [1.68, 1.68, 1.6, 4.7, 6.8], "RPBE": [-0.05, 0.0, 13.0, 13.1, 13.1], "log10_prefactor": 19.5}], "AlH3(N(CH3)3)*": [{"step": "AlH3(N(CH3)3)* → AlH3* + N(CH3)3*", "values": "as above"}, {"step": "AlH3(N(CH3)3)* → AlH2(N(CH3)3)* + H*", "rev-vdW-DF2": [0.66, 0.88, 4.6, 6.1, 7.2], "r²SCAN+rVV10": [0.79, 1.01, 3.2, 5.0, 6.2], "optB88-vdW": [0.63, 0.86, 4.7, 6.3, 7.3], "RPBE": [0.59, 0.84, 5.0, 6.5, 7.5], "bonds_at_the_saddle": "Al–H 3.76 Å", "log10_prefactor": 13.9}, {"step": "AlH3(N(CH3)3)* → AlH3(N(CH3)3)(g)", "rev-vdW-DF2": [2.11, 2.11, -3.4, 0.4, 3.0], "r²SCAN+rVV10": [2.33, 2.33, -5.8, -1.6, 1.3], "optB88-vdW": [2.07, 2.07, -3.0, 0.7, 3.2], "RPBE": [1.28, 1.28, 5.4, 7.7, 9.2], "log10_prefactor": 18.9}], "chd*": [{"step": "chd* → cyclo[CH2CHCHCHCHCH]* + H*", "rev-vdW-DF2": [0.14, 1.09, 3.0, 4.9, 6.2], "r²SCAN+rVV10": [0.38, 1.2, 1.8, 3.9, 5.4], "optB88-vdW": [0.06, 1.07, 3.3, 5.1, 6.4], "RPBE": [0.17, 1.1, 2.9, 4.8, 6.1], "bonds_at_the_saddle": "C–H 1.85 Å", "log10_prefactor": 14.5}, {"step": "chd* → chd(g)", "rev-vdW-DF2": [1.75, 1.75, -0.1, 3.1, 5.3], "r²SCAN+rVV10": [1.69, 1.69, 0.6, 3.7, 5.8], "optB88-vdW": [1.82, 1.82, -0.8, 2.5, 4.8], "RPBE": [0.72, 0.72, 10.9, 12.2, 13.0], "log10_prefactor": 18.5}], "CO*": [{"step": "CO* → CO(g)", "values": "as above"}, {"step": "CO* → C* + O*", "rev-vdW-DF2": [-0.47, 0.68, 4.5, 5.7, 6.5], "r²SCAN+rVV10": [-0.29, 0.87, 2.5, 4.0, 5.1], "optB88-vdW": [-0.59, 0.61, 5.3, 6.3, 7.0], "RPBE": [-0.27, 1.0, 1.1, 2.9, 4.1], "bonds_at_the_saddle": "C–O 2.13 Å", "log10_prefactor": 11.7}], "N(CH3)3*": [{"step": "N(CH3)3* → N(CH3)3(g)", "values": "as above"}, {"step": "N(CH3)3* → CH3N(CH2)CH3* + H*", "rev-vdW-DF2": [-0.06, 1.38, -0.6, 1.7, 3.3], "r²SCAN+rVV10": [0.17, 1.44, -1.1, 1.3, 3.0], "optB88-vdW": [-0.16, 1.45, -1.3, 1.1, 2.8], "RPBE": [-0.04, 1.52, -2.0, 0.5, 2.3], "bonds_at_the_saddle": "C–H 1.48 Å", "log10_prefactor": 13.9}]}, "the_precursor_alone": {"about": "One dose and purge of the precursor on the clean face at 400 °C, in rev-vdW-DF2's simulation.", "gases_given_off_less_taken_up_per_nm2": {"Ru(chd)(CO)3(g)": -3.6, "CO(g)": 3.3, "C6H6(g)": 3.0, "H2(g)": 2.4, "chd(g)": 0.58, "CH3(g)": 0.29, "CH4(g)": 0.043}, "left_on_each_nm2": {"Ru(CO)2*": 3.5, "O*": 0.37, "Ru(CO)*": 0.069}, "one_of_its_routes": "Ru(chd)(CO)3(g) → Ru(CO)2* + C6H6(g) + CO(g) + H2(g)", "steps": [{"step": "Ru(chd)(CO)3(g) → Ru(chd)(CO)3*", "values": "as above"}, {"step": "Ru(chd)(CO)3* → Ru(cyclo[CH2CHCHCHCHCH])(CO)3* + H*", "values": "as above"}, {"step": "Ru(cyclo[CH2CHCHCHCHCH])(CO)3* → Ru(CO)3* + cyclo[CH2CHCHCHCHCH]*", "values": "as above"}, {"step": "cyclo[CH2CHCHCHCHCH]* → C6H6* + H*", "values": "as above"}, {"step": "C6H6* → C6H6(g)", "values": "as above"}, {"step": "Ru(CO)3* → Ru(CO)2* + CO*", "values": "as above"}, {"step": "CO* → CO(g)", "values": "as above"}, {"step": "2 H* → H2*", "values": "as above"}, {"step": "H2* → H2(g)", "values": "as above"}]}, "by_thermodynamics": {"about": "Each reactant's most favourable overall reaction by itself or with the film, whatever its rate, among the calculated solids and this network's gases, by rev-vdW-DF2's free energy at 300 °C.", "Ru(chd)(CO)3": {"reaction": "2 RuAl(s) + Ru(chd)(CO)3(g) → Al2O3(s) + 3 Ru(s) + 7 C(s) + 2 CH4(g)", "electronic energy, and free energy at 200, 300 and 400 °C with each gas at 1 bar, in eV": {"rev-vdW-DF2": [-11.37, -11.2, -11.16, -11.09], "r²SCAN+rVV10": [-12.07, -11.9, -11.85, -11.79], "optB88-vdW": [-11.87, -11.71, -11.66, -11.59], "RPBE": [-8.23, -8.06, -8.02, -7.95]}, "agreement": "The functionals agree on the sign at 300 °C, where they differ by up to 3.83 eV, or 36% of its mean size."}, "AlH3(N(CH3)3)": {"reaction": "AlH3(N(CH3)3)(g) → AlN(s) + 3 CH4(g)", "electronic energy, and free energy at 200, 300 and 400 °C with each gas at 1 bar, in eV": {"rev-vdW-DF2": [-4.87, -5.97, -6.21, -6.44], "r²SCAN+rVV10": [-5.29, -6.39, -6.63, -6.86], "optB88-vdW": [-4.94, -6.04, -6.27, -6.5], "RPBE": [-4.98, -6.09, -6.32, -6.55]}, "agreement": "The functionals agree on the sign at 300 °C, where they differ by up to 0.42 eV, or 7% of its mean size."}}, "decomposition_in_the_gas": {"method": "Single points in Gaussian bases in our DFT code, on PBE0-D3(BJ) structures, for the single steps that a search with the learned potential OrbMol-v2 found likeliest. Saddles have transition-state theory's rates, and bonds that break without one a ceiling, from rejoining at every collision. The rates are for 10 Pa of the vapour in 100 Pa of N2, and are forward ones alone, so less is lost where the products rejoin. Surfaces, chains and routes of several steps aren't counted, and can be far faster. Against 5 measured rates of silanes' and aluminium alkyls' eliminations at high pressure, the rates were off by a mean factor of 18.1 in ωB97M-V, 19.8 in PBE0-D3(BJ) and 86.0 in r²SCAN-D4. As free-energy barriers, in ωB97M-V, 8 differences between them of over 0.2 eV (0.68 on average) were 29% off, and 100% had the right sign. So ωB97M-V missed our pass mark (tenfold, with differences under 50% off and 85% right in sign). No transition metal's rate was checked, nor the slowing at low pressure. These rates aren't in the simulation.", "Ru(chd)(CO)3": {"fastest_at_400_°C": "Ru(chd)(CO)3 → Ru(chd)(CO)2 + CO", "doubts": ["A cyclic diene can pass its hydrogens to the metal and on to another ligand, or lose them as H2, in several steps, which the total lacks."], "log10 of a ceiling on the calculated channels' forward rate per second at 200, 300 and 400 °C": {"ωB97M-V": [0.9, 4.0, 5.7], "PBE0-D3(BJ)": [-1.1, 2.3, 4.6], "r²SCAN-D4": [-1.6, 1.9, 4.3], "ωB97M(2)": [-0.6, 2.7, 4.9], "CCSD(T)": [0.6, 3.7, 5.6]}}, "AlH3(N(CH3)3)": {"fastest_at_400_°C": "AlH3(N(CH3)3) → AlH3 + N(CH3)3", "log10 of a ceiling on the calculated channels' forward rate per second at 200, 300 and 400 °C": {"ωB97M-V": [2.3, 4.2, 5.3], "PBE0-D3(BJ)": [2.3, 4.2, 5.3], "r²SCAN-D4": [2.0, 4.1, 5.2], "ωB97M(2)": [2.2, 4.2, 5.3], "CCSD(T)": [2.1, 4.1, 5.3]}}}}, "simulated_growth": {"about": "Simulated every 25 °C. Growth is the metal's atoms a nm² in the last cycle, and counts from 0.15. It's unlimited, as in chemical vapour deposition, if it's over 30 or if a dose of the precursor by itself still deposits over a quarter as much after 200 to 1,900 s of it, on the shared steps, which lack any traps or routes that this cycle's add. That deposit may then still be changing, by tenfold or more. What one reactant deposits otherwise is named at about that share, and etching is a net loss of the metal. Such rates assume an endless supply of gas. Self-limited growth needn't be saturated, since the cycle may clear the residues that stop a reactant by itself. A window is where growth is self-limited, the metal's share of the deposit is within 9 at.% of the film's, the precursor doesn't go on depositing with its residues, and no foreign solid is named. One is named only if it's favoured at the end of every dose (in unlimited growth, of the precursor's), among the elements and the incomplete set of compounds, nearly all binary, that were calculated. The face also has to hold over one atom a nm² of each of its foreign elements, even if only in whole ligands, so a solid may be favoured within a window too. Of several, the one that gains most for each of its atoms is named, though another may be more stable. All four functionals put every checked deposition from a halide, a carbonyl or RuO4 too far uphill, by about half of its enthalpy's mean size, so a lack of growth, or etching, may be false even where they agree.", "doubt": "Any metal from the precursor by itself grows at this compound face's rates, though it would soon cover the face, so such growth may be false. The precursor's carbon has no sink in the model's main runs, so any that stays shuts the face, and limits the growth by assumption. A lack of deposition by the precursor alone, or a window's upper end, is therefore no sign that it's stable. In the other limit, if its carbon can also become graphite with no barrier, which may be too easy, the precursor alone first goes on depositing at 425 °C in rev-vdW-DF2. Only bare C atoms and chains become graphite, so any other fragments can jam the face, and delay that by over 100 K. No calculated solid limits how fast AlH3 can leave, so that volatility is assumed. In RPBE the equations couldn't be integrated at some temperatures up to 400 °C, which count as giving no growth.", "rev-vdW-DF2": {"outcomes": {"50 to 100 °C": "no growth of RuAl, with solid C favoured", "125 °C": "no growth of RuAl, with solid Al2O3 favoured", "150 °C": "no growth of RuAl, with solid Al2O3 favoured; the co-reactant by itself, from the clean face, goes on depositing its own metal", "175 to 375 °C": "the cycles deposit an excess of the co-reactant's metal, with solid Al2O3 favoured; the co-reactant by itself, from the clean face, goes on depositing its own metal", "400 to 550 °C": "unlimited growth, off the film's composition, with solid Al2O3 favoured; the co-reactant by itself, from the clean face, goes on depositing its own metal", "575 to 650 °C": "unlimited growth, off the film's composition, with solid C favoured; the co-reactant by itself, from the clean face, goes on depositing its own metal"}, "°C": [100, 150, 200, 250, 300, 350, 400], "Ru in a cycle": [0, 0, 0, 0, 0, 0.0087, 0.17], "Al in a cycle": [0.0068, 0.45, 14, 230, 2600, 21000, 120000], "Ru from the precursor alone, with no sink for its carbon": [0, 0, 0, 0, 0, 0, 0.054], "Ru from the precursor alone, if its residues can form solids, and its carbon graphite, with no barrier": [0, 0, 0, 0, 0, 0, 0.054], "atoms from AlH3(N(CH3)3) alone, in one dose after a long exposure of the clean face": [0.0068, 0.37, 12, 230, 2600, 21000, 120000], "still_changing_in_the_last_cycle": "125 °C", "C left in broken ligands by its first dose": [0]}, "r²SCAN+rVV10": {"outcomes": {"50 to 150 °C": "no growth of RuAl, with solid C favoured", "175 to 200 °C": "no growth of RuAl, with solid Al2O3 favoured", "225 °C": "no growth of RuAl, with solid Al2O3 favoured; the co-reactant by itself, from the clean face, goes on depositing its own metal", "250 to 450 °C": "the cycles deposit an excess of the co-reactant's metal, with solid Al2O3 favoured; the co-reactant by itself, from the clean face, goes on depositing its own metal", "475 to 650 °C": "unlimited growth, off the film's composition, with solid Al2O3 favoured; the co-reactant by itself, from the clean face, goes on depositing its own metal"}, "°C": [100, 150, 200, 250, 300, 350, 400], "Ru in a cycle": [0, 0, 0, 0, 0, 0, 0.0051], "Al in a cycle": [0, 0, 0.036, 1.2, 20, 180, 1600], "Ru from the precursor alone, with no sink for its carbon": [0, 0, 0, 0, 0, 0, 0], "Ru from the precursor alone, if its residues can form solids, and its carbon graphite, with no barrier": [0, 0, 0, 0, 0, 0, 0], "atoms from AlH3(N(CH3)3) alone, in one dose after a long exposure of the clean face": [0, 0, 0.026, 0.91, 18, 180, 1600], "still_changing_in_the_last_cycle": "225 °C", "C left in broken ligands by its first dose": [0, 0]}, "optB88-vdW": {"outcomes": {"50 to 100 °C": "no growth of RuAl, with solid C favoured", "125 to 150 °C": "no growth of RuAl, with solid Al2O3 favoured", "175 to 375 °C": "the cycles deposit an excess of the co-reactant's metal, with solid Al2O3 favoured; the co-reactant by itself, from the clean face, goes on depositing its own metal", "400 to 525 °C": "unlimited growth, off the film's composition, with solid Al2O3 favoured; the co-reactant by itself, from the clean face, goes on depositing its own metal", "550 to 575 °C": "unlimited growth, off the film's composition, with solid Al2O3 favoured; a dose converts or removes nearly all of the main solid within reach, so the amounts may depend on that assumed depth; the co-reactant by itself, from the clean face, goes on depositing its own metal", "600 to 650 °C": "unlimited growth, off the film's composition, with solid C favoured; the co-reactant by itself, from the clean face, goes on depositing its own metal"}, "°C": [100, 150, 200, 250, 300, 350, 400], "Ru in a cycle": [0, 0, 0, 0, 0, 0.011], "Al in a cycle": [0.007, 0.11, 6.5, 110, 1300, 11000, 66000], "Ru from the precursor alone, with no sink for its carbon": [0, 0, 0, 0, 0, 0, 0.065], "Ru from the precursor alone, if its residues can form solids, and its carbon graphite, with no barrier": [0, 0, 0, 0, 0, 0, 0.065], "atoms from AlH3(N(CH3)3) alone, in one dose after a long exposure of the clean face": [0.008, 5.8, 110, 1300, 11000, 66000], "still_changing_in_the_last_cycle": "150 °C", "C left in broken ligands by its first dose": [0]}, "RPBE": {"°C": [100, 150, 200, 300, 350, 400], "Ru in a cycle": [0, 0, 0, 0, 0, 0], "Al in a cycle": [0, 0.11, 6.7, 1400, 10000, 51000], "Ru from the precursor alone, with no sink for its carbon": [0, 0, 0, 0, 0, 0], "Ru from the precursor alone, if its residues can form solids, and its carbon graphite, with no barrier": [0, 0, 0, 0, 0, 0], "atoms from AlH3(N(CH3)3) alone, in one dose after a long exposure of the clean face": [0, 6.0, 1400, 10000, 51000], "still_changing_in_the_last_cycle": "150 °C", "C left in broken ligands by its first dose": [0, 0, 0, 0, 0, 0], "at_150_°C_where_the_cycles_give_no_growth": {"left_on_each_nm2": {"H*": 5.1, "Al*": 3.6}}}, "rev-vdW-DF2, if every adsorbate crowds every other": {"50 to 150 °C": "no growth of RuAl, with solid C favoured", "175 to 200 °C": "no growth of RuAl, with solid Al2O3 favoured; the co-reactant by itself, from the clean face, goes on depositing its own metal", "225 to 400 °C": "the cycles deposit an excess of the co-reactant's metal, with solid Al2O3 favoured; the co-reactant by itself, from the clean face, goes on depositing its own metal", "425 to 575 °C": "unlimited growth, off the film's composition, with solid Al2O3 favoured; the co-reactant by itself, from the clean face, goes on depositing its own metal", "600 to 650 °C": "unlimited growth, off the film's composition, with solid C favoured; the co-reactant by itself, from the clean face, goes on depositing its own metal"}}, "one_simulated_cycle": {"about": "Cycle 69 of rev-vdW-DF2's simulation at 400 °C, on each nm². Only the largest amounts are given.", "doses": [{"dose": "Ru(chd)(CO)3", "gases_given_off_less_taken_up": {"CO(g)": 0.28, "Ru(chd)(CO)3(g)": -0.17, "C6H6(g)": 0.12, "H2(g)": 0.12, "chd(g)": 0.051}, "left_after_its_purge": {"Al*": 8.5, "Ru(CO)2*": 2.8, "Ru(CO)*": 1.3}, "change_in_solids": {"Al(s)": -0.22, "RuAl6(s)": 0.036}}, {"dose": "AlH3(N(CH3)3)", "gases_given_off_less_taken_up": {"AlH3(N(CH3)3)(g)": -430000, "N(CH3)3(g)": 430000, "AlH3(g)": 300000, "H2(g)": 190000, "CO(g)": 0.12, "H2O(g)": 0.11, "CH4(g)": 0.11}, "left_after_its_purge": {"Al*": 8.6, "Ru(CO)2*": 2.6, "Ru(CO)*": 1.3}, "change_in_solids": {"Al(s)": 120000, "RuAl6(s)": 0.062}}]}, "simulated_window_up_to_400_°C": {"rev-vdW-DF2": "none", "r²SCAN+rVV10": "none", "optB88-vdW": "none", "RPBE": "none", "agreement": "No functional has one.", "rev-vdW-DF2, if every adsorbate crowds every other": "none"}}